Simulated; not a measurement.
{"step": "HfCpCl* → Hf(Cp)* + Cl*", "abbreviations": {"Cp": "cyclopentadienyl, C5H5"}, "face": "HfN(100)", "about": "Part of a network of reactions for the thermal atomic layer deposition of HfN on itself. The slab was cut from the crystal at rev-vdW-DF2's lattice (a = 4.529 Å), and is 6.9 Å thick, with its lowest 50% of atoms held and Hf and N outermost. In rev-vdW-DF2 it had the lowest surface energy of 6 endings with the film's own formula, of 6 low-index faces that aren't polar, each in its smallest cell. In rev-vdW-DF2's tests of this slab with Cl, CO and an adatom, a finer k-mesh than the energies' moved an energy of adsorption by up to 0.02 eV (1.1%), a wider cell (where the site was the same) by 0.01 eV (0.6%), and more held layers by 0.07 eV (3.0%), where the percentages are of those energies' mean size. Its low work function can bring the program's warning of density in the vacuum, but 7.5 Å more vacuum moved the energies of NH₃, NH₂ and Br by at most 0.001 eV (0.1% of their binding). Vibrations are taken on a rigid slab, so by the reduced mass the stretch of a bond to one of its N, other than H's, can be a quarter or more too low.", "method": "Plane-wave PAW DFT in our DFT code. rev-vdW-DF2 made the structures and vibrations, from starts that learned potentials proposed, and r²SCAN+rVV10, optB88-vdW and RPBE are single points on those structures. optB88-vdW is close kin to rev-vdW-DF2, so their agreement shows little, and RPBE has no dispersion, so it binds large fragments too weakly. A star marks what is adsorbed. Each fragment is alone in its cell on a clean face, where a film that grows is crowded and rough. Energies are electronic, with no zero-point energy unless they say so. The slab is Hf40N40, with its lowest 40 atoms held, in a cell of 1.03 nm² by 25 Å, with a dipole correction. Its k-mesh is 2×2 shifted for structures and 3×3 for energies, which are extrapolated from a Gaussian smearing of 0.2 eV. Each energy had a search for lower electronic states. rev-vdW-DF2's also tested for a magnet, and the other methods have spin only where it found one. Wavenumbers are with the slab held still, so by the reduced mass the stretch of a bond to one of its atoms is too low, by up to about half where that atom is much the lighter. Reactants and products are each at their lowest found, and apart, from runs that aren't among those timed here. Atoms count as bonded within 1.22 times the sum of their covalent radii plus 0.1 Å, and hollows of different stacking aren't told apart.", "search": "The learned potential PET-MAD began 18 scans and 40 guesses with the bonds half made, and refined the lowest, which it also tried at 24 other places. Another learned potential climbed from 32 copies of the lowest tops. DFT tried 3 of the lowest paths, and a lower one may exist. Moves between sites and conformers are taken to be faster than the step. One calculator jumped between all these structures, which is the likely cause of any warning on its trajectory's energy.", "known_errors": ["Against 15 barriers of small molecules on Ru, Rh, Ir and NiAl, derived from measurements (three are those of functionals that match molecular beams, one of them RPBE), the mean absolute error was 0.41 eV (46% of the mean size) in rev-vdW-DF2, 0.50 (55%) in r²SCAN+rVV10, 0.35 (39%) in optB88-vdW and 0.16 (18%) in RPBE. On average rev-vdW-DF2 put the 7 from the gas 0.56 eV (77%) too low, the 5 splittings on the surface 0.29 eV (31%) too low and the 3 recombinations 0.28 eV (22%) too high. In rev-vdW-DF2, 29 differences between them of over 0.2 eV (0.87 on average) were 58% off, and 86% had the right sign. So rev-vdW-DF2 missed our pass mark (0.2 eV and 25%, with differences under 50% off and 85% right in sign). RPBE met it. Trends between faces are barely tested. No measured case had a halogen, a precursor or a large ligand, or was on Mo or a silicide.", "In all 26 whole reactions that were checked against tabulated enthalpies (of metal halides, carbonyls and RuO₄), all four methods put the way from the gaseous precursor to the film too far uphill, by a mean 1.6 to 1.9 eV a molecule (47% to 57% of the mean size). Their spread doesn't show this error, and how it's shared among the steps is unknown.", "A random 162 steps were searched again on PET-MAD alone, about three times as hard and from another seed. In rev-vdW-DF2 its top was over 0.1 eV lower (about 14% of a typical barrier) in 24, and that much higher in 11. Only 10 of the lower ones were converged saddles that lead to the products, and those were at most 0.5 eV lower.", "As a test of the program alone, VASP made r²SCAN+rVV10 single points on the same structures for 1099 steps of smaller fragments without spin. Its barriers differed from our DFT code's by a mean 0.004 eV (0.6% of their mean size), and by at most 0.03."], "outcome": "The top is a saddle that was converged on DFT's forces, with a negative curvature along its mode. DFT relaxations from its two sides gave the structures before and after it. Those could stop at 0.05 eV/Å, so either may be a shelf and no true minimum.", "top_above_the_reactants_eV": {"rev-vdW-DF2": 1.19, "r²SCAN+rVV10": 1.15, "optB88-vdW": 1.12, "RPBE": 0.82, "range": "0.37 eV, 35% of their mean size (0.07 eV without RPBE)"}, "reaction_energy_eV": {"rev-vdW-DF2": 0.79, "r²SCAN+rVV10": 0.64, "optB88-vdW": 0.72, "RPBE": 0.2, "range": "0.59 eV, 100% of their mean size (0.15 eV without RPBE)", "signs": "agree"}, "rates": {"about": "By transition-state theory, at kT/h over the highest in free energy of the top and the two sides, with no tunnelling, diffusion or count of equivalent paths. Where two fragments meet, a constant is per site, and is to be multiplied by both coverages. The adsorbate's atoms vibrate harmonically on a rigid slab, with imaginary modes and those under 50 cm⁻¹ raised to that, which understates the entropy of what is loosely bound.", "°C": [200, 300, 400], "forward": {"rev-vdW-DF2_zero_point_change_to_the_top_eV": 0.01, "rev-vdW-DF2_prefactor_over_the_top_at_300_°C_per_s": "1.2e+13", "log10_rate_constant_per_s": {"rev-vdW-DF2": [0.3, 2.5, 4.1], "r²SCAN+rVV10": [0.7, 2.9, 4.4], "optB88-vdW": [1.0, 3.1, 4.6], "RPBE": [4.3, 5.8, 6.9], "range": [4.0, 3.3, 2.8], "range_without_RPBE": [0.7, 0.6, 0.5]}}, "backward": {"rev-vdW-DF2_zero_point_change_to_the_top_eV": 0.0, "rev-vdW-DF2_prefactor_over_the_top_at_300_°C_per_s": "1.4e+12", "log10_rate_constant_per_s": {"rev-vdW-DF2": [7.9, 8.7, 9.2], "r²SCAN+rVV10": [6.7, 7.7, 8.3], "optB88-vdW": [7.8, 8.5, 9.1], "RPBE": [5.6, 6.7, 7.5], "range": [2.3, 2.0, 1.7], "range_without_RPBE": [1.2, 1.0, 0.9]}}}, "in_rev-vdW-DF2": {"apart": {"HfCpCl*": "Hf to 4 Hf and 1 N; C to 1 Hf; Cl to 1 Hf", "Hf(Cp)*": "Hf to 4 Hf and 1 N", "Cl*": "Cl to 1 Hf"}, "along_the_path": {"before": {"eV_against_the_top_on_the_structures_mesh": -1.13, "parting_Hf1–Cl12_Å": 2.47, "bonded": "Hf to 4 Hf and 1 N; C to 1 Hf; Cl to 1 Hf"}, "top": {"eV_against_the_top_on_the_structures_mesh": 0.0, "parting_Hf1–Cl12_Å": 3.49, "bonded": "Hf to 4 Hf and 1 N; Cl to 2 Hf"}, "after": {"eV_against_the_top_on_the_structures_mesh": -0.33, "parting_Hf1–Cl12_Å": 5.08, "bonded": "Hf to 4 Hf and 1 N; Cl to 1 Hf"}}, "at_the_top": {"bonds_to_the_slab_Å": {"Hf1–N(s)": [2.13], "Hf1–Hf(s)": [3.07, 3.14, 3.18, 3.23], "Cl12–Hf(s)": [2.64, 3.03]}, "own_bonds_Å": {"Hf1–C2": 2.5, "Hf1–C4": 2.49, "C2–C4": 1.42, "Hf1–C6": 2.52, "C4–C6": 1.42, "Hf1–C8": 2.54, "C6–C8": 1.42, "Hf1–C10": 2.52, "C2–C10": 1.42, "C8–C10": 1.42}, "bader_charge_e": -0.33, "bader_charges_e": {"Hf1": 1.01, "C2": -0.17, "C4": -0.17, "C6": -0.15, "C8": -0.15, "C10": -0.17, "Cl12": -0.75}, "work_function_eV": {"clean": 2.87, "with_it": 3.74}, "d_band_centre_of_the_bonded_atoms_when_clean_eV": 1.44, "moment_of_the_cell_μB": 0.94, "largest_move_of_a_slab_atom_Å": 0.17, "wavenumbers_cm-1": "73i 40 45 54 84 90 111 126 214 266 271 275 590 594 760 766 772 826 830 849 863 1000 1002 1050 1053 1117 1244 1348 1357 1419 1422 3127 3129 3141 3144 3153", "structure_Å": "Hf1 0.00 0.00 2.10; C2 -0.93 -1.04 4.17; H3 -1.40 -2.02 4.11; C4 0.44 -0.78 4.42; H5 1.23 -1.52 4.57; C6 0.63 0.63 4.45; H7 1.57 1.15 4.61; C8 -0.63 1.24 4.22; H9 -0.83 2.31 4.17; C10 -1.60 0.21 4.04; H11 -2.66 0.36 3.85; Cl12 3.41 -0.70 2.34; Hf(s) -1.96 0.98 -0.05; Hf(s) -0.89 -2.12 -0.03; Hf(s) 2.22 -1.09 0.01; Hf(s) 1.16 2.03 -0.06; N(s) 0.14 -0.05 -0.02; Hf(s) 5.14 -0.08 -0.07"}}, "run_times": ["a search for a fragment's poses with the learned potential PET-MAD (92 atoms): 488 s on 16 vCPUs (AMD EPYC).", "a search for a step's saddles with the learned potential PET-MAD (92 atoms): 1,359 s on 16 vCPUs (Intel Xeon).", "rev-vdW-DF2 search for a saddle and its ends in our DFT code, with the learned potential PET-MAD choosing the steps (92 atoms): 1,940 s on 16 vCPUs (AMD EPYC).", "rev-vdW-DF2 relaxation of a slab in our DFT code (80 atoms): 41 s on 16 vCPUs (AMD EPYC).", "rev-vdW-DF2 single point on a slab in our DFT code, with a search for lower electronic states, 3 runs (80 to 92 atoms): 50 to 1,229 s each on 16 vCPUs (AMD EPYC, Intel Xeon).", "r²SCAN+rVV10 single point on a slab in our DFT code, with a search for lower electronic states, 2 runs (80 to 92 atoms): 185 to 2,165 s each on 16 vCPUs (AMD EPYC, Intel Xeon).", "optB88-vdW single point on a slab in our DFT code, with a search for lower electronic states, 2 runs (80 to 92 atoms): 68 to 588 s each on 16 vCPUs (AMD EPYC, Intel Xeon).", "RPBE single point on a slab in our DFT code, with a search for lower electronic states, 2 runs (80 to 92 atoms): 60 to 502 s each on 16 vCPUs (AMD EPYC).", "searches for saddles and their ends with a learned potential, and not DFT (92 atoms): 19 s on one shared H100.", "rev-vdW-DF2 force constants of an adsorbate by finite differences in our DFT code, 2 runs (92 atoms): 1,419 to 1,689 s each on 16 vCPUs (AMD EPYC)."]}